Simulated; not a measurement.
{"formula": "MgCN2", "space_group": "P6_3/mmc", "property": "phonon spectrum", "method": {"name": "harmonic phonons by finite displacements in r²SCAN", "program": "The DFT code for the forces and phonopy 4.13 for the interpolation, with our own scripts for the force constants and sums", "known_error": "In our tests of r²SCAN on insulators without moments, the highest optical frequency at Γ, without any longitudinal shift, was typically 1.3% from the measured one (91 crystals) and the entropy at 298 K 1.2% (62), with nine in ten within about 6 and 4%, but one soft polar mode was 30% too low."}, "notes": ["The force constants are from frozen waves at 8 distinct wavevectors, on a superlattice that is at least 13 Å across.", "The LO–TO splitting is from Born charges and ε∞ found by perturbation theory with r²SCAN.", "The sums over the modes are given whether or not the crystal survives to each temperature, and leave out anharmonicity and thermal expansion.", "An instability between the calculated wavevectors could be missed, as could a weak one to a uniform strain.", "The Debye temperature is that of a Debye spectrum with the same mean frequency, and can lie far from the usual one, which rests on the sound waves.", "The dispersion's lines are in the reciprocal axes of the conventional cell, and run from Γ up to the wave that doubles the primitive cell. A point with * is interpolated, which is least sure for the lowest branches, and can make a real mode imaginary. At ζ = 0 the longitudinal modes have their shift for that direction.", "The remaining notes are on the crystal's structure and ground state.", "The gap in r²SCAN is typically 20 to 30% too narrow, by our tests."], "caution": "Some of these results are doubtful; see the notes after them.", "structure": {"cell": {"a": 3.263, "c": 9.421}, "sites": [["Mg", "2a", 0, 0, 0], ["C", "2c", "1/3", "2/3", 0.25], ["N", "4f", "1/3", "2/3", 0.1202]], "relaxed_in": "r²SCAN", "starting_structure": "a calculated one from the Alexandria database"}, "values": {"has_imaginary_modes": null, "highest_frequency_cm-1": 2286, "optical_frequencies_at_gamma_cm-1": [38, 38, 234, 234, 252, 252, 304, 304, 316, 316, 349, 371, 420, 679, 679, 680, 680, 1345, 1355, 2140, 2286], "frequencies_at_zone_boundary_cm-1": {"A": [24, 24, 24, 24, 218, 218, 243, 243, 243, 243, 311, 311, 311, 311, 505, 505, 680, 680, 680, 680, 1350, 1350, 2285, 2285], "M": [201, 208, 214, 224, 228, 236, 247, 296, 322, 338, 340, 353, 355, 394, 419, 421, 688, 689, 719, 719, 1339, 1346, 2067, 2095], "L": [206, 206, 211, 211, 237, 237, 286, 286, 331, 331, 356, 356, 365, 365, 411, 411, 688, 688, 719, 719, 1343, 1343, 2082, 2082]}, "dispersion_cm-1": {"(ζ, 0, 0)": {"ζ = 0": [0, 0, 0, 38, 38, 234, 234, 252, 252, 304, 316, 316, 349, 371, 420, 440, 679, 679, 680, 718, 1345, 1355, 2140, 2286], "ζ = 1/8*": [36, 68, 82, 116, 126, 236, 254, 255, 279, 306, 319, 334, 345, 365, 390, 442, 681, 681, 688, 718, 1343, 1354, 2126, 2256], "ζ = 1/4": [95, 129, 142, 220, 220, 239, 260, 283, 312, 312, 326, 333, 334, 358, 379, 442, 684, 685, 704, 718, 1340, 1351, 2095, 2188], "ζ = 3/8*": [158, 177, 190, 234, 252, 256, 257, 297, 302, 319, 334, 344, 344, 380, 409, 433, 687, 688, 715, 718, 1340, 1348, 2071, 2124], "ζ = 1/2": [201, 208, 214, 224, 228, 236, 247, 296, 322, 338, 340, 353, 355, 394, 419, 421, 688, 689, 719, 719, 1339, 1346, 2067, 2095]}, "(ζ, ζ, 0)": {"ζ = 0": [0, 0, 0, 38, 38, 234, 234, 252, 252, 304, 316, 316, 349, 371, 420, 440, 679, 679, 680, 718, 1345, 1355, 2140, 2286], "ζ = 1/6*": [114, 162, 173, 234, 239, 260, 262, 280, 303, 310, 323, 328, 350, 368, 379, 435, 687, 687, 707, 716, 1340, 1350, 2085, 2165], "ζ = 1/4": [182, 222, 243, 248, 255, 276, 288, 308, 310, 319, 323, 340, 357, 386, 395, 402, 696, 696, 713, 714, 1340, 1346, 2063, 2097], "ζ = 1/3*": [215, 236, 236, 241, 303, 303, 307, 307, 319, 334, 340, 342, 342, 377, 377, 388, 706, 707, 707, 707, 1342, 1342, 2065, 2065], "ζ = 1/2": [201, 208, 214, 224, 228, 236, 247, 296, 322, 338, 340, 353, 355, 394, 419, 421, 688, 689, 719, 719, 1339, 1346, 2067, 2095]}, "(0, 0, ζ)": {"ζ = 0": [0, 0, 0, 38, 38, 234, 234, 252, 252, 304, 304, 316, 316, 371, 420, 538, 679, 679, 680, 680, 1345, 1355, 2284, 2286], "ζ = 1/8*": [6, 6, 37, 37, 57, 234, 234, 251, 251, 305, 305, 316, 316, 350, 437, 536, 679, 679, 680, 680, 1345, 1355, 2284, 2286], "ζ = 1/4*": [12, 12, 34, 34, 112, 236, 236, 249, 249, 306, 306, 311, 315, 315, 462, 530, 679, 679, 680, 680, 1346, 1354, 2284, 2286], "ζ = 3/8*": [18, 18, 29, 29, 166, 239, 239, 246, 246, 267, 308, 308, 313, 313, 486, 519, 680, 680, 680, 680, 1348, 1352, 2285, 2286], "ζ = 1/2": [24, 24, 24, 24, 218, 218, 243, 243, 243, 243, 311, 311, 311, 311, 505, 505, 680, 680, 680, 680, 1350, 1350, 2285, 2285]}}, "density_of_states": {"bin_width_cm-1": 200, "percent_of_modes": [9, 52, 6, 17, 0, 0, 8, 0, 0, 0, 7, 1]}, "mean_frequency_cm-1": 597, "mean_frequency_by_element_cm-1": {"Mg": 291, "C": 890, "N": 604}, "debye_temperature_of_the_mean_frequency_K": 1146, "widest_gap_cm-1": 706, "branch_groups": [{"branches": 16, "range_cm-1": [0, 538], "kinetic_energy_percent": {"N": 50, "Mg": 37, "C": 13}}, {"branches": 4, "range_cm-1": [679, 719], "kinetic_energy_percent": {"C": 63, "N": 37}}, {"branches": 2, "range_cm-1": [1339, 1355], "kinetic_energy_percent": {"N": 100}}, {"branches": 2, "range_cm-1": [2061, 2286], "kinetic_energy_percent": {"C": 71, "N": 29}}], "zero_point_energy_meV_per_atom": 111.1, "vibrational_free_energy_meV_per_atom": {"50 K": 111, "100 K": 110, "200 K": 105, "298 K": 93, "600 K": 28, "1000 K": -109}, "vibrational_entropy_J_per_K_mol_atoms": {"50 K": 0.4, "100 K": 2.3, "200 K": 8.4, "298 K": 14.1, "600 K": 26.9, "1000 K": 38.0}, "isochoric_heat_capacity_J_per_K_mol_atoms": {"50 K": 1.0, "100 K": 5.3, "200 K": 12.4, "298 K": 15.9, "600 K": 20.5, "1000 K": 22.7}, "isochoric_specific_heat_at_298_K_J_per_g_K": 0.991, "mean_on_site_force_constant_N_per_m": {"Mg": 134, "C": 916, "N": 526}, "rms_displacement_along_one_axis_at_298_K_Å": null, "rms_displacement_along_one_axis_at_0_K_Å": null, "rms_displacement_by_axis_at_298_K_Å": null}, "ground_state": {"method": "r²SCAN", "program": "dft", "energy_above_hull_meV_per_atom": 0, "magnetic_order": "none"}, "notes_on_the_results": {"notes": ["The optical frequencies at Γ are without the shift of the longitudinal modes, which takes none above the highest.", "The zone's boundary is listed only where a wave doubles the cell. The softest mode there has 50% of its kinetic energy on N, 40% on Mg and 10% on C, and moves the atoms mostly perpendicular to c.", "A mode at Γ or on the zone's boundary is too soft, beside the calculation's noise, to be sure of its frequency or that it's real, so the displacements are unsettled and may be far off, and the sums at 50 to 200 K are less sure than the rest."]}, "run_times": {"this_property": ["r²SCAN single point, 18 runs: from 7 s (8 atoms, 192 k-points) to 27 s (16 atoms, 96 k-points) on 4 vCPUs (AMD EPYC), summing to 5.8 min.", "r²SCAN single point, 15 runs (32 atoms, 48 k-points): 12 to 21 s each on 16 vCPUs (AMD EPYC), summing to 4.0 min.", "r²SCAN DFPT permittivity and Born charges with their ground state (8 atoms, 147 k-points, further k-points of its own for the field's response): 14 s on 4 vCPUs (AMD EPYC).", "phonopy, phonon spectrum and thermal properties from given force constants (8 atoms): 3 s on 4 vCPUs (AMD EPYC).", "phonopy, phonon density of states from given force constants (8 atoms): 2 s on 4 vCPUs (AMD EPYC).", "phonopy, phonon dispersion from given force constants (8 atoms): 2 s on 4 vCPUs (AMD EPYC).", "Together these used 88 vCPU-minutes."]}}